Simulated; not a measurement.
{"formula": "Rb3TaTeSe3", "space_group": "R3m", "property": "orbital make-up of the electronic states", "method": {"name": "r²SCAN+rVV10, with Löwdin's projections of the states", "program": "our DFT code", "known_error": "In our tests on 61 crystals, our DFT code and VASP agreed within 0.05 eV on a centre and 1 point on a share nine times in ten, but another choice of orbitals often changes a share by 10 to 60% of itself, and typically moves a centre by 0.1 eV, or by 0.3 for an early metal's d and 0.7 for a metal's p."}, "notes": ["Our DFT code projects the states on free atoms' orbitals, made orthogonal by Löwdin's method, and our own script averages over energy, so counts and shares are approximate.", "A shell's centre is the mean energy of the middle 80% of its filled states, over all its element's atoms, and its marks are the means around their 10% and 90% points. Its count includes its share of the bonds, so a formally empty shell has one too.", "Energies are from the valence-band top, and states are counted down to −17 eV. A shell may have gaps between its marks, so its centre is a mean and needn't be a level. Weight in a distant band can pull a mark far out, and the centre too.", "The shares of the highest filled and the lowest empty state are means over any states that are degenerate with them. Those within 0.3 eV can differ, since a flatter band nearby can outweigh that state.", "The rest of the states lies in shells that aren't named, such as most elements' outer s, or in no orbital, as between the atoms. Most metals' empty p shells aren't projected on, so their neighbours' counts and shares take in part of that weight.", "These states are calculated without spin–orbit coupling, which would split Rb 4p, Se 4p, Ta 5d and Te 5p.", "The remaining notes are on the crystal's structure and ground state.", "The gap in r²SCAN+rVV10 is typically 20 to 30% too narrow, by our tests.", "With spin–orbit coupling a gap in r²SCAN+rVV10 is usually too narrow, so it needn't be nearer the real one than the gap without."], "values": {"filled_shells": {"Rb 4p": {"electrons_per_atom": 6.0, "centre_eV": -10.44, "lower_mark_eV": -10.7, "upper_mark_eV": -10.2}, "Ta 5d": {"electrons_per_atom": 3.7, "centre_eV": null, "lower_mark_eV": null, "upper_mark_eV": -1.3}, "Te 5s": {"electrons_per_atom": 1.8, "centre_eV": -9.48, "lower_mark_eV": -10.6, "upper_mark_eV": -9.0}, "Te 5p": {"electrons_per_atom": 4.9, "centre_eV": -0.96, "lower_mark_eV": -2.3, "upper_mark_eV": -0.2}, "Se 4p": {"electrons_per_atom": 4.8, "centre_eV": -1.38, "lower_mark_eV": -2.5, "upper_mark_eV": -0.3}}, "shares_within_0.3_eV_of_the_valence_band_top_percent": {"Se 4p": 57, "Te 5p": 38, "Ta 5d": 1, "the rest": 4}, "shares_within_0.3_eV_of_the_conduction_band_bottom_percent": {"Ta 5d": 61, "Se 4p": 16, "Te 5p": 3, "the rest": 20}, "shares_of_the_highest_filled_state_percent": {"Se 4p": 99, "the rest": 1}, "shares_of_the_lowest_empty_state_percent": {"Ta 5d": 64, "Se 4p": 12, "the rest": 23}}, "structure": {"cell": {"a": 11.108, "c": 8.18}, "sites": [["Rb", "9b", 0.1471, 0.8529, 0], ["Ta", "3a", 0, 0, 0.6173], ["Te", "3a", 0, 0, 0.2903], ["Se", "9b", 0.217, 0.783, 0.3864]], "relaxed_in": "r²SCAN+rVV10", "starting_structure": "a calculated one from the Open Quantum Materials Database"}, "ground_state": {"method": "r²SCAN+rVV10", "program": "our DFT code", "energy_above_hull_meV_per_atom": 32, "magnetic_order": "none"}, "notes_on_the_results": {"notes": ["Part of Ta 5d lies far down, among the s bands, which pull its lower mark down to −6.4 eV, and can pull its centre too, which comes out at −1.90 eV, so neither is given as a value.", "The highest energy at which Rb 4p holds most of the states is −10.16 eV, and the next band begins 0.60 eV above that."]}, "run_times": {"this_property": ["Our DFT code, r²SCAN+rVV10 single point with density of states (8 atoms, 4×4×4 k-mesh, 9×9×9 k-mesh for the density of states): 28 s on 16 vCPUs (Intel Xeon)."]}}